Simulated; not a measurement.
{"formula": "CuNiTe3", "space_group": "Cmc2_1", "property": "band gap", "method": {"name": "HSE06, without phonons or spin–orbit coupling", "program": "dft", "known_error": "In our tests HSE06 left no gap in two magnets that are measured to have one of about 1 eV or more."}, "notes": ["The calculation keeps the crystal's symmetry, so it could miss a gap that needs orbitals or charges to order, or atoms to pair."], "caution": "The crystal's structure or ground state is in some doubt; see the notes after the results.", "values": {"band_gap_eV": 0.0, "sizes_of_the_largest_moments_within_atomic_spheres_μB": {"Ni": 1.08}}, "structure": {"cell": {"a": 3.972, "b": 20.636, "c": 5.431}, "sites": [["Cu", "4a", 0, 0.0152, 0], ["Ni", "4a", 0, 0.3264, 0.0134], ["Te", "4a", 0, 0.131, 0.7851], ["Te", "4a", 0, 0.2123, 0.226], ["Te", "4a", 0, 0.4428, 0.8081]], "relaxed_in": "r²SCAN", "starting_structure": "a calculated one from the Alexandria database"}, "ground_state": {"method": "r²SCAN", "program": "dft", "energy_above_hull_meV_per_atom": 69, "band_gap_eV": 0.0, "band_gap_with_spin_orbit_eV": 0.0, "magnetic_order": "antiferromagnetic"}, "notes_on_the_results": {"notes": ["The remaining notes are on the crystal's structure and ground state.", "Only some starts reach its moments, and DFT often gives such a metal moments that the real one lacks, so this one's may not be real.", "In its magnetic order, a distortion shifts atoms by up to 0.02 Å, which is averaged out in the structure that is given."]}, "run_times": {"this_property": ["HSE06 single point with band energies, 2 runs (20 atoms, 36 k-points, bands at 14 k-points, spin-polarised): 4.4 to 5.0 min each on 32 vCPUs (Intel Xeon).", "PBEsol+U single point, 6 runs (20 atoms, 9 k-points, spin-polarised): 20 to 35 s each on 4 vCPUs (Intel Xeon), summing to 2.8 min.", "PBEsol+U search for the lowest filling of the orbitals (20 atoms, 9 k-points, spin-polarised, light settings): 7.1 min on 4 vCPUs (Intel Xeon).", "Together these used 5.7 vCPU-hours."]}}